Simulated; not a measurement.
{"formula": "Sb2O5", "space_group": "C2/c", "property": "band gap", "method": {"name": "HSE06, without phonons or spin–orbit coupling, but for the values that name the coupling", "program": "dft", "known_error": "In our tests on 31 oxides and halides of Zn, Cd, Ga, In, Ge, Sn or Sb, HSE06's gap was nearly always narrower than the measured one, by 0.55 eV on average."}, "notes": ["HSE06's band edges were sought on its k-mesh, at points where the ground state's bands lie at or near their edges, and where its own levels pointed to a narrower gap. So a place that symmetry doesn't fix is usually taken from those bands, and is only rough.", "The change that spin–orbit coupling makes to the gap is from HSE06 made self-consistent with it.", "Coordinates of k are in the reciprocal axes of the conventional cell."], "values": {"band_gap_eV": 2.33, "gap_type": "indirect, but nearly direct", "valence_top_at": "near k = (0.24, 0, −0.15)", "conduction_bottom_at": "Γ", "least_direct_gap_eV": 2.36, "least_direct_gap_at": "Γ", "band_gap_with_spin_orbit_eV": 2.34, "gap_type_with_spin_orbit": "indirect", "least_direct_gap_with_spin_orbit_eV": 2.37}, "measured": ["Measured on Sb2O5 (phase not stated): band gap 3.0 eV (anodic passive film on the metal)."], "structure": {"cell": {"a": 12.697, "b": 4.807, "c": 5.447, "beta": 103.74}, "sites": [["Sb", "8f", 0.1381, 0.241, 0.2805], ["O", "4e", 0, 0.4191, 0.25], ["O", "8f", 0.1029, 0.0848, 0.951], ["O", "8f", 0.2026, 0.4209, 0.6234]], "relaxed_in": "r²SCAN", "starting_structure": "a measured one from the Crystallography Open Database"}, "ground_state": {"method": "r²SCAN", "program": "dft", "energy_above_hull_meV_per_atom": 0, "band_gap_eV": 1.36, "band_gap_with_spin_orbit_eV": 1.36, "magnetic_order": "none"}, "notes_on_the_results": {"notes": ["At their nearest, the two edges' k-points lie 0.19 Å⁻¹ apart."]}, "run_times": {"this_property": ["HSE06 single point with band energies, 2 runs (14 atoms): 22 s (30 k-points, bands at 1 k-point) and 77 s (100 k-points, bands at 3 k-points) on 16 vCPUs (AMD EPYC).", "HSE06+SOC single point with band energies (14 atoms, 30 k-points, bands at 1 k-point): 2.0 min on 16 vCPUs (AMD EPYC).", "Together these used 59 vCPU-minutes."]}}